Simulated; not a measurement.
{"formula": "Mn3Nb(PO4)4", "space_group": "P1", "property": "magnetic ground state among collinear orders", "method": {"name": "r²SCAN+U (U = 1.7 eV on Mn)", "program": "dft", "known_error": "On oxides and halides with a U in our tests, it told rightly whether a magnet has a net moment or is an antiferromagnet in 158 of 184, missed measured ordered moments by 0.3 μB on average, and gave an order to 10 of 11 that really have none. Its competing phases and elements may have used any of our builds. Put on one zero, their energies agreed within 0.13 meV per atom in nine of ten, but about one magnetic run in fifty ended in another state."}, "notes": ["The moments are spins alone, and a site's is that within a sphere whose radius is about 0.4 of its atom's shortest bond.", "A label such as Mn3 counts that element's sites, in the structure's order.", "In our tests on oxides, the gap in r²SCAN with a U missed measured ones by 0.5 eV on average, and was about as often too wide as too narrow."], "caution": "Some of these results are doubtful; see the notes after them.", "values": {"magnetic_order": "antiferromagnetic", "kind_of_order_is_decided_in_this_method": true, "net_moment_μB_per_formula_unit": 0.0, "site_moments_μB": {"Mn3": [3.36, -3.36], "Mn2": [4.05, -4.05], "Mn1": [4.16, -4.16]}, "list_of_orders_from_another_structure_or_filling": [{"order": "spins opposed in half of the Mn–Mn pairs at 3.93 Å, all at 5.19 Å and 2/3 at 5.37 Å", "energy_meV_per_magnetic_atom": -3.0}, {"order": "the ground state's order (spins opposed in half of the Mn–Mn pairs at 3.93 Å, none at 5.19 Å and 1/3 at 5.37 Å)", "energy_meV_per_magnetic_atom": -1.5}, {"order": "parallel spins", "energy_meV_per_magnetic_atom": 0}, {"order": "spins opposed in all of the Mn–Mn pairs at 3.93 Å, none at 5.19 Å and 2/3 at 5.37 Å", "energy_meV_per_magnetic_atom": 0.9}]}, "structure": {"cell": {"a": 4.954, "b": 6.01, "c": 9.939, "alpha": 89.54, "beta": 88.68, "gamma": 89.56}, "sites": [["Mn", "1a", 0, 0, 0], ["Mn", "1a", 0.1394, 0.4854, 0.4407], ["Mn", "1a", 0.503, 0.4877, 0.947], ["Nb", "1a", 0.6326, 0.9805, 0.5071], ["P", "1a", 0.2264, 0.9862, 0.3189], ["P", "1a", 0.4768, 0.9753, 0.8244], ["P", "1a", 0.646, 0.4791, 0.6388], ["P", "1a", 0.9529, 0.4956, 0.1236], ["O", "1a", 0.2454, 0.9928, 0.1717], ["O", "1a", 0.2611, 0.4816, 0.0937], ["O", "1a", 0.3306, 0.176, 0.8851], ["O", "1a", 0.3362, 0.7682, 0.8848], ["O", "1a", 0.3493, 0.4816, 0.6138], ["O", "1a", 0.3779, 0.177, 0.3942], ["O", "1a", 0.3822, 0.79, 0.3907], ["O", "1a", 0.4153, 0.9756, 0.6646], ["O", "1a", 0.7264, 0.4797, 0.7839], ["O", "1a", 0.7779, 0.9769, 0.827], ["O", "1a", 0.7854, 0.2731, 0.5641], ["O", "1a", 0.7871, 0.6825, 0.5614], ["O", "1a", 0.8, 0.3051, 0.0514], ["O", "1a", 0.8178, 0.7048, 0.0668], ["O", "1a", 0.9228, 0.475, 0.2764], ["O", "1a", 0.9339, 0.9815, 0.3764]], "relaxed_in": "r²SCAN+U (U = 1.7 eV on Mn)", "starting_structure": "a calculated one from the Materials Project"}, "ground_state": {"method": "r²SCAN+U", "program": "dft", "energy_above_hull_meV_per_atom": 69}, "notes_on_the_results": {"notes": ["By their coarse meshes of k-points, the list's energies can be several meV off.", "The runs in the list of orders had another structure, spin state or filling of the orbitals than the ground state, so their energies don't measure the coupling of its spins.", "The crystal's relaxation began in space group Pm with 24 atoms in the primitive cell, and didn't keep that symmetry.", "Spins are parallel out to 3.85 Å, and opposed in all of the Mn1–Mn3 pairs at 3.89 Å and in none at 3.98 Å. The spins form (110) layers 1.4 to 2.4 Å apart, two up and two down.", "This is the lowest state found from 31 collinear starts. The list's distances and energies, per Mn, are from rougher runs with fewer k-points, on one structure from earlier in the search, far from the final one. With the two compared states relaxed and with the full k-points, this state lies 2.1 meV per Mn below parallel spins. The order that is lowest in the list has no final run to set against this one, so the pattern of the opposed spins is in doubt. The list leaves out further states, from +1.6 up. In the list, the state at +0.9 is a metal.", "Parallel spins gain 45 meV per Mn by a distortion that changes the crystal's symmetry, to which an opposed order led, and the comparison allows for that.", "The electrons with a U may settle in several states, and this is the lowest that a search found in this cell."]}}